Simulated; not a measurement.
{"series": "A metal's adatom takes a ligand from the terrace and desorbs (the metal and its face: Re on Re(0001); the element that it takes: Cl; the atoms of that element that it already has: 4; its other ligands, which are O atoms: 0)", "what_changes": "the atoms of that element on the cell's terrace", "about": "These values are gathered from the members' own records, and the series may have further members that aren't given here. A pair of members is compared in the methods that have both. The methods disagree on it if two put it in opposite orders, each by more than any stated margin, and it's otherwise too close to tell if one is within that margin. Signs are counted likewise. A percentage is null where the mean size is within the margin. Agreement between methods doesn't show that they're right.", "quantities": [{"quantity": "the barrier to the ligand's uptake, from the lowest earlier minimum, in eV", "methods_and_checks": ["Plane-wave PAW DFT on slabs in the DFT code, with no zero-point terms. A learned potential proposed the structures, r²SCAN+rVV10 converged them, and any other method is a single point on those. This sort of step hasn't been checked against measurements. In a related check of 14 measured bonds of H, O, Cl and I atoms to metals, r²SCAN+rVV10 overbound by a mean 12% (28% in the four with a halogen), where RPBE erred by 5%. RPBE has no dispersion term, so can put a state that dispersion binds, as it does a large adsorbed molecule, far too high. The methods' agreement is therefore also counted without it. Each member's path starts from just one arrangement. So a difference of several tenths of an eV, or as much as a barrier itself, may only reflect the side from which the ligand comes, or a missed path."], "members": [{"member": "1", "note": "No path was found. It counts from a form of the surface 0.19 eV below the prepared one."}, {"member": "4", "note": "Its own record lists a doubt. The barrier counts from before a move of 3.4 Å to the path's start, whose own saddle wasn't located. ", "r²SCAN+rVV10": 0.8, "rev-vdW-DF2": 0.64, "RPBE": 0.64}, {"member": "6", "note": "Its own record lists a doubt. It counts from a form of the surface 0.31 eV below the prepared one. The barrier's saddle is that of the approach across the terrace, with the new bond's atoms still 3.6 Å apart. The barrier counts from before a move of 1.7 Å to the path's start, whose own saddle wasn't located. Its path ends 0.63 eV above the lowest adsorbed product found. ", "rev-vdW-DF2": 0.69, "RPBE": 0.76}]}, {"quantity": "the reaction energy of the ligand's uptake, to the lowest adsorbed product found, in eV", "methods_and_checks": ["Plane-wave PAW DFT on slabs in the DFT code, with no zero-point terms. A learned potential proposed the structures, r²SCAN+rVV10 converged them, and any other method is a single point on those. This sort of step hasn't been checked against measurements. In a related check of 14 measured bonds of H, O, Cl and I atoms to metals, r²SCAN+rVV10 overbound by a mean 12% (28% in the four with a halogen), where RPBE erred by 5%. RPBE has no dispersion term, so can put a state that dispersion binds, as it does a large adsorbed molecule, far too high. The methods' agreement is therefore also counted without it."], "members": [{"member": "1", "note": "Its own record lists a doubt. It counts from a form of the surface 0.19 eV below the prepared one.", "r²SCAN+rVV10": 0.93, "rev-vdW-DF2": 0.78, "RPBE": 0.64}, {"member": "4", "note": "Its own record lists a doubt.", "r²SCAN+rVV10": 0.58, "rev-vdW-DF2": 0.45, "RPBE": 0.46}, {"member": "6", "note": "Its own record lists a doubt. It counts from a form of the surface 0.31 eV below the prepared one.", "r²SCAN+rVV10": 0.01, "rev-vdW-DF2": -0.03, "RPBE": -0.19}], "agreement": {"margin": 0.03, "all methods but RPBE": {"on_each_member's_sign": {"agree": 2, "disagree": 0, "too_close_to_tell": 1}, "on_each_pair's_order": {"agree": 3, "disagree": 0}}, "all methods": {"on_each_member's_sign": {"agree": 2, "disagree": 0, "too_close_to_tell": 1}, "on_each_pair's_order": {"agree": 3, "disagree": 0}}, "rev-vdW-DF2 against r²SCAN+rVV10": {"on_each_member's_sign": {"agree": 2, "disagree": 0, "too_close_to_tell": 1}, "on_each_pair's_order": {"agree": 3, "disagree": 0}, "mean_difference": -0.107, "mean_absolute_difference_as_percent_of_the_mean_size": 21.1, "mean_absolute_difference_in_changes_between_members_as_percent_of_their_mean_size": 12.0}, "RPBE against r²SCAN+rVV10": {"on_each_member's_sign": {"agree": 2, "disagree": 0, "too_close_to_tell": 1}, "on_each_pair's_order": {"agree": 3, "disagree": 0}, "mean_difference": -0.203, "mean_absolute_difference_as_percent_of_the_mean_size": 40.1, "mean_absolute_difference_in_changes_between_members_as_percent_of_their_mean_size": 18.5}}}, {"quantity": "the desorption energy of the lowest adsorbed product found, in eV", "methods_and_checks": ["Plane-wave PAW DFT on slabs in the DFT code, with no zero-point terms. A learned potential proposed the structures, r²SCAN+rVV10 converged them, and any other method is a single point on those. This sort of step hasn't been checked against measurements. In a related check of 14 measured bonds of H, O, Cl and I atoms to metals, r²SCAN+rVV10 overbound by a mean 12% (28% in the four with a halogen), where RPBE erred by 5%. RPBE has no dispersion term, so can put a state that dispersion binds, as it does a large adsorbed molecule, far too high. The methods' agreement is therefore also counted without it."], "members": [{"member": "1", "note": "Its own record lists a doubt.", "r²SCAN+rVV10": 5.73, "rev-vdW-DF2": 5.28, "RPBE": 3.06}, {"member": "4", "note": "Its own record lists a doubt.", "r²SCAN+rVV10": 5.52, "rev-vdW-DF2": 5.12, "RPBE": 2.74}, {"member": "6", "note": "Its own record lists a doubt.", "r²SCAN+rVV10": 4.96, "rev-vdW-DF2": 4.54, "RPBE": 2.09}], "agreement": {"margin": 0.03, "all methods but RPBE": {"on_each_member's_sign": {"agree": 3, "disagree": 0}, "on_each_pair's_order": {"agree": 3, "disagree": 0}}, "all methods": {"on_each_member's_sign": {"agree": 3, "disagree": 0}, "on_each_pair's_order": {"agree": 3, "disagree": 0}}, "rev-vdW-DF2 against r²SCAN+rVV10": {"on_each_member's_sign": {"agree": 3, "disagree": 0}, "on_each_pair's_order": {"agree": 3, "disagree": 0}, "mean_difference": -0.423, "mean_absolute_difference_as_percent_of_the_mean_size": 7.8, "mean_absolute_difference_in_changes_between_members_as_percent_of_their_mean_size": 6.5}, "RPBE against r²SCAN+rVV10": {"on_each_member's_sign": {"agree": 3, "disagree": 0}, "on_each_pair's_order": {"agree": 3, "disagree": 0}, "mean_difference": -2.77, "mean_absolute_difference_as_percent_of_the_mean_size": 51.3, "mean_absolute_difference_in_changes_between_members_as_percent_of_their_mean_size": 26.0}}}, {"quantity": "the reaction energy, to the product in the gas, in eV", "methods_and_checks": ["Plane-wave PAW DFT on slabs in the DFT code, with no zero-point terms. A learned potential proposed the structures, r²SCAN+rVV10 converged them, and any other method is a single point on those. This sort of step hasn't been checked against measurements. In a related check of 14 measured bonds of H, O, Cl and I atoms to metals, r²SCAN+rVV10 overbound by a mean 12% (28% in the four with a halogen), where RPBE erred by 5%. RPBE has no dispersion term, so can put a state that dispersion binds, as it does a large adsorbed molecule, far too high. The methods' agreement is therefore also counted without it."], "members": [{"member": "1", "note": "Its own record lists a doubt. It counts from a form of the surface 0.19 eV below the prepared one.", "r²SCAN+rVV10": 6.65, "rev-vdW-DF2": 6.06, "RPBE": 3.7}, {"member": "4", "note": "Its own record lists a doubt.", "r²SCAN+rVV10": 6.09, "rev-vdW-DF2": 5.57, "RPBE": 3.19}, {"member": "6", "note": "Its own record lists a doubt. It counts from a form of the surface 0.31 eV below the prepared one.", "r²SCAN+rVV10": 4.98, "rev-vdW-DF2": 4.51, "RPBE": 1.9}], "agreement": {"margin": 0.03, "all methods but RPBE": {"on_each_member's_sign": {"agree": 3, "disagree": 0}, "on_each_pair's_order": {"agree": 3, "disagree": 0}}, "all methods": {"on_each_member's_sign": {"agree": 3, "disagree": 0}, "on_each_pair's_order": {"agree": 3, "disagree": 0}}, "rev-vdW-DF2 against r²SCAN+rVV10": {"on_each_member's_sign": {"agree": 3, "disagree": 0}, "on_each_pair's_order": {"agree": 3, "disagree": 0}, "mean_difference": -0.527, "mean_absolute_difference_as_percent_of_the_mean_size": 8.9, "mean_absolute_difference_in_changes_between_members_as_percent_of_their_mean_size": 7.2}, "RPBE against r²SCAN+rVV10": {"on_each_member's_sign": {"agree": 3, "disagree": 0}, "on_each_pair's_order": {"agree": 3, "disagree": 0}, "mean_difference": -2.98, "mean_absolute_difference_as_percent_of_the_mean_size": 50.4, "mean_absolute_difference_in_changes_between_members_as_percent_of_their_mean_size": 10.8}}}]}